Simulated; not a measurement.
{"formula": "CuAuF4", "space_group": "P-1", "property": "band gap", "method": {"name": "HSE06, without phonons or spin–orbit coupling, but for the values that name the coupling", "program": "dft", "known_error": "In our tests on 44 magnetic insulators of 3d metals, HSE06 missed the measured gap, mostly an edge of absorption, by 0.7 eV on average, and was usually too wide."}, "notes": ["Whether the gap is direct is judged in the zone of the magnetic cell, which is twice as large as the crystal's primitive cell and folds its bands.", "Excitations within a partly filled d shell can absorb light far below this gap.", "That is with the moments along c, and is only an estimate, since a magnet's band edges may be other states in the two methods.", "The remaining notes are on the crystal's structure and ground state.", "r²SCAN can choose the wrong magnetic order, or give one to a crystal that really has none."], "structure": {"cell": {"a": 5.341, "b": 5.579, "c": 6.083, "alpha": 69.4, "beta": 81.3, "gamma": 87.87}, "sites": [["Cu", "1a", 0, 0, 0], ["Cu", "1e", 0.5, 0.5, 0], ["Au", "2i", 0.2351, 0.6216, 0.5415], ["F", "2i", 0.1774, 0.9488, 0.2601], ["F", "2i", 0.2434, 0.2724, 0.825], ["F", "2i", 0.2687, 0.4474, 0.2771], ["F", "2i", 0.2753, 0.7527, 0.8265]], "relaxed_in": "r²SCAN", "starting_structure": "a calculated one from the Alexandria database"}, "values": {"band_gap_eV": 2.66, "gap_type": "indirect", "least_direct_gap_eV": 2.87, "band_gap_with_spin_orbit_eV": 2.57, "sizes_of_the_largest_moments_within_atomic_spheres_μB": {"Cu": 0.8, "Au": 0.58, "F": 0.13}}, "ground_state": {"method": "r²SCAN", "program": "dft", "energy_above_hull_meV_per_atom": 101, "band_gap_eV": 1.06, "band_gap_with_spin_orbit_eV": 0.97, "magnetic_order": "antiferromagnetic"}, "notes_on_the_results": {"notes": ["The gap with spin–orbit coupling is HSE06's, less the 0.09 eV that the coupling takes from the gap in r²SCAN on this structure.", "The remaining notes are on the crystal's structure and ground state.", "The crystal's relaxation began in space group C2/c with 12 atoms in the primitive cell, and didn't keep that symmetry."]}, "run_times": {"this_property": ["HSE06 single point with band energies (24 atoms, 24 k-points, bands at 5 k-points, spin-polarised): 71 s on 16 vCPUs (AMD EPYC)."]}}